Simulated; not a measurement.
{"formula": "Ba3CoNb2O9", "space_group": "P-3m1", "property": "vacancy", "of": {"defect": "Co vacancy", "charge": 0}, "method": {"name": "r²SCAN+U (U = 2.3 eV on Co) supercell, relaxed in a fixed cell", "program": "dft", "known_error": ""}, "notes": ["It is in an antiferromagnetic supercell of 120 atoms that repeats every 12.3 Å.", "With a U, the energy of elemental Co has a shift that is fitted to measured formation enthalpies.", "In the compound the chemical potential of Co is at most its element's, and wherever it is lower, the vacancy costs less by as much.", "Only the neutral defect was calculated, though in a crystal with a gap a charged one may cost less.", "The remaining notes are on the crystal's structure and ground state.", "In our tests on oxides, the gap in r²SCAN with a U missed measured ones by 0.5 eV on average, and was about as often too wide as too narrow.", "r²SCAN+U can choose the wrong magnetic order, or give one to a crystal that really has none."], "structure": {"cell": {"a": 5.783, "c": 7.114}, "sites": [["Ba", "1a", 0, 0, 0], ["Ba", "2d", "1/3", "2/3", 0.3357], ["Co", "1b", 0, 0, 0.5], ["Nb", "2d", "1/3", "2/3", 0.8227], ["O", "3e", 0.5, 0, 0], ["O", "6i", 0.1722, 0.8278, 0.6753]], "relaxed_in": "r²SCAN+U (U = 2.3 eV on Co)", "starting_structure": "a calculated one from the Materials Project"}, "values": {"formation_energy_with_its_atom_put_in_its_element_eV": 4.45, "element_as": "Co's fitted energy", "change_of_net_moment_muB": 1.0}, "ground_state": {"method": "r²SCAN+U", "program": "dft", "energy_above_hull_meV_per_atom": 0, "magnetic_order": "antiferromagnetic"}, "notes_on_the_results": {"notes": ["Relaxing moves the nearest atoms: 6 O by 0.12 Å outwards on average.", "The crystal's gap in r²SCAN+U is 2.54 eV, and the vacancy leaves 4.0 empty states in it, about 1.0 eV above the valence band, and 2.0 empty states in it, about 1.9 eV above the valence band.", "If Co's charge in the crystal is +2, as was assumed, its vacancy leaves two holes. A U can hold them on single atoms, so relaxations were started with them on chosen atoms, and with none chosen. In the lowest, they go mainly to 2 Co at 5.8 Å from the empty site. The moment within those atoms' spheres is 3.1 μB, against 2.6 in the crystal. Of the two starts, one ended in that state. The start with none chosen ended with them on no single atom with a U, 0.28 eV higher, and with a net moment of 5.0 μB in the cell against the lowest's 1.0. No start put a lone hole on a single anion. Other placements may be lower.", "A learned potential (PET-OMat) gave DFT its first guess, and found no other low minimum by pushing the atoms around this vacancy. Two further starting structures for DFT had a new bond between two of the vacancy's anions. Those gave no clearly lower form. Also relaxed: the same site from a starting structure with bonded anions, 1.70 eV higher (its largest move is O's 1.27 Å, its shortest new contact is O–O at 1.46 Å and its highest filled level lies about 0.5 eV above the valence band); the same site from a starting structure with bonded anions, 1.81 eV higher (its largest move is O's 1.37 Å, its shortest new contact is O–O at 1.46 Å and its highest filled level lies about 0.5 eV above the valence band)."]}, "run_times": {"this_property": ["The learned potential PET-OMat, relaxations of a supercell with a vacancy (119 atoms, 1 defect position): 70 s on 16 vCPUs (AMD EPYC).", "r²SCAN+U relaxation in a fixed cell, 7 runs (4 k-points, spin-polarised): from 77 s (119 atoms, 8 steps) to 8.8 min (119 atoms, 11 steps) on 16 vCPUs, summing to 34 min.", "r²SCAN+U single point (30 atoms, 16 k-points, spin-polarised): 31 s on 4 vCPUs (Intel Xeon).", "r²SCAN+U single point, 2 runs (spin-polarised): 29 s (30 atoms, 48 k-points) and 61 s (119 atoms, 12 k-points) on 16 vCPUs.", "Together these used 9.8 vCPU-hours.", "Its runs, timed or not, include those on the perfect crystal, but not any shared ones behind its element's energy."]}}